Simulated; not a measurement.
{"formula": "Sc3RuZn2", "space_group": "P4/mmm", "property": "orbital make-up of the electronic states", "method": {"name": "r²SCAN, with Löwdin's projections of the states", "program": "our DFT code", "known_error": "In our tests on 61 crystals, our DFT code and VASP agreed within 0.05 eV on a centre and 1 point on a share nine times in ten, but another choice of orbitals often changes a share by 10 to 60% of itself, and typically moves a centre by 0.1 eV, or by 0.3 for an early metal's d and 0.7 for a metal's p."}, "notes": ["Our DFT code projects the states on free atoms' orbitals, made orthogonal by Löwdin's method, and our own script averages over energy, so counts and shares are approximate.", "A shell's centre is the mean energy of the middle 80% of its filled states, over all its element's atoms, and its marks are the means around their 10% and 90% points. Its count includes its share of the bonds, so a formally empty shell has one too.", "In our tests against measurement (in arXiv:1505.05245 and arXiv:2007.11150), r²SCAN put the d states of Zn and Cd 1.6 to 3.2 eV too high.", "Energies are from the Fermi level, and states are counted down to −12 eV, or −17 for Sc 3d and Zn 3d. A shell may have gaps between its marks, so its centre is a mean and needn't be a level. Weight in a distant band can pull a mark far out, and the centre too.", "Densities of states are of both spins, and are converged to about 5%, except beside narrow peaks and in dips. Those at the Fermi level are averaged over about 0.1 eV, so beside a steep edge they take in its tail.", "The rest of the states lies in shells that aren't named, such as most elements' outer s, or in no orbital, as between the atoms. Most metals' empty p shells aren't projected on, so their neighbours' counts and shares take in part of that weight.", "The d shell of Sc is wide enough to take in part of the neighbours' states, so its weight in the filled states and at the Fermi level can be too high."], "values": {"filled_shells": {"Sc 3d": {"electrons_per_atom": 2.0, "centre_eV": -1.7, "lower_mark_eV": -4.1, "upper_mark_eV": -0.3}, "Ru 4d": {"electrons_per_atom": 7.5, "centre_eV": -2.02, "lower_mark_eV": -3.1, "upper_mark_eV": -1.1}, "Zn 3d": {"electrons_per_atom": 9.9, "centre_eV": -7.22, "lower_mark_eV": -7.4, "upper_mark_eV": -7.1}}, "states_at_the_fermi_level_per_eV_per_atom": 0.6, "mean_states_per_eV_per_atom_in_ranges_from_the_fermi_level": {"−1.5 to 0 eV": 0.75, "−0.3 to 0 eV": 0.68, "0 to 0.3 eV": 0.62, "0 to 1.5 eV": 0.56}, "shares_at_the_fermi_level_percent": {"Sc 3d": 60, "Ru 4d": 6, "Zn 3d": 1, "the rest": 32}, "states_at_the_fermi_level_per_eV_per_atom_of_its_element": {"Sc 3d": 0.73, "Ru 4d": 0.23, "Zn 3d": 0.016}}, "structure": {"cell": {"a": 3.282, "c": 9.913}, "sites": [["Sc", "1a", 0, 0, 0], ["Sc", "2g", 0, 0, 0.3475], ["Ru", "1d", 0.5, 0.5, 0.5], ["Zn", "2h", 0.5, 0.5, 0.173]], "relaxed_in": "r²SCAN", "starting_structure": "a calculated one from the Alexandria database"}, "ground_state": {"method": "r²SCAN", "program": "our DFT code", "energy_above_hull_meV_per_atom": 0, "magnetic_order": "none"}, "notes_on_the_results": {"notes": ["Within 1.5 eV of the Fermi level the density of states, per eV and atom and averaged over about 0.1 eV, is highest (1.18) at the upper end of that range. Within 1.5 eV of the Fermi level it is lowest (0.32) at +1.00 eV."]}, "run_times": {"this_property": ["Our DFT code, r²SCAN single point with density of states (6 atoms, 484 k-points, 2,800-point k-mesh for the density of states): 32 s on 4 vCPUs (AMD EPYC)."]}}